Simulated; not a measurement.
{"formula": "Ba4Al3Si", "space_group": "Pmm2", "property": "plasma frequency and Fermi velocity", "method": {"name": "r²SCAN", "program": "The DFT code and BoltzTraP2 26.3.1", "known_error": "In our tests on 28 metals, its plasma frequencies missed the measured ones by 13% in the median and were mostly too high, most of all in the magnets Fe and FeSn, at 1.7 and 2.6 times the measured."}, "notes": ["BoltzTraP2 interpolated the bands from 5334 irreducible k-points. The sums over the Fermi surface are at 300 K, without spin–orbit coupling. The plasma frequency is Drude's, unscreened. All electrons are taken to have one mean free path λ, which isn't calculated. Correlations that make electrons heavier are left out.", "These are the figures of the magnetic order that is given, and can change much with that order."], "caution": "The crystal's structure or ground state is in some doubt; see the notes after the results.", "values": {"plasma_frequency_eV": 0.83, "rms_fermi_velocity_1e5_m_per_s": 1.73, "resistivity_times_mean_free_path_1e-16_ohm_m2": 141, "lowest_plasma_frequency_eV": 0.65, "highest_plasma_frequency_eV": 1.1, "resistivity_times_mean_free_path_along_best_axis_1e-16_ohm_m2": 93.0, "resistivity_times_mean_free_path_along_worst_axis_1e-16_ohm_m2": 192}, "structure": {"cell": {"a": 4.501, "b": 5.03, "c": 12.959}, "sites": [["Ba", "1a", 0, 0, 0], ["Ba", "1b", 0, 0.5, 0.4927], ["Ba", "1c", 0.5, 0, 0.2679], ["Ba", "1d", 0.5, 0.5, 0.791], ["Al", "1a", 0, 0, 0.6974], ["Al", "1b", 0, 0.5, 0.1871], ["Al", "1c", 0.5, 0, 0.5855], ["Si", "1d", 0.5, 0.5, 0.0762]], "relaxed_in": "r²SCAN", "starting_structure": "a calculated one from the Alexandria database"}, "ground_state": {"method": "r²SCAN", "program": "dft", "energy_above_hull_meV_per_atom": 68, "magnetic_order": "antiferromagnetic"}, "notes_on_the_results": {"notes": ["The plasma frequency is 1.10 eV along a, 0.65 along c and 0.65 along b, with a root mean square of 0.83. On their own k-mesh, these sums have 0.32 states per eV and atom at the Fermi level.", "The resistivity times λ is 93.0 × 10⁻¹⁶ Ω m² along a, 191 along c and 192 along b, with a harmonic mean of 141.", "The remaining notes are on the crystal's structure and ground state.", "Only some starts reach its moments, and DFT often gives such a metal moments that the real one lacks, so this one's may not be real."]}, "run_times": {"this_property": ["r²SCAN single point with band energies, 18 runs (16 atoms, 162 k-points, spin-polarised): from 51 s (bands at 105 k-points) to 7.2 min (bands at 889 k-points) on 16 vCPUs, summing to 47 min.", "BoltzTraP2, band interpolation and Boltzmann transport, 5 runs (16 atoms, 22 bands): from 3 s (39 irreducible k-points) to 21 s (1,900 irreducible k-points) on 4 vCPUs (AMD EPYC), summing to 38 s.", "BoltzTraP2, band interpolation and Boltzmann transport (16 atoms, 22 bands, 5,334 irreducible k-points): 72 s on 32 vCPUs (AMD EPYC).", "Together these used 13 vCPU-hours."]}}